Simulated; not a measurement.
{"formula": "SmDy2YN4", "space_group": "P2/m", "property": "band gap", "method": {"name": "HSE06, without phonons or spin–orbit coupling", "program": "our DFT code", "known_error": "In our tests on six semiconductors with 4f electrons in the core, HSE06's gap was narrower than the measured one, mostly an edge of absorption, by 0.35 eV on average and by up to 0.6."}, "notes": ["Real 4f levels can lie within the gap, and absorb light below it.", "Coordinates of k are in the reciprocal axes of the conventional cell.", "The remaining notes are on the crystal's structure and ground state.", "Sm and Dy are calculated as trivalent, with their 4f electrons held in the core, so those moments and levels are left out. Their PAW files are pslibrary's, regenerated with an added f projector that was set by agreement with VASP.", "Sm's empty 4f level may really lie below the conduction band, and narrow the gap."], "structure": {"cell": {"a": 6.042, "b": 3.488, "c": 6.042, "beta": 109.47}, "sites": [["Sm", "1a", 0, 0, 0], ["Dy", "1f", 0, 0.5, 0.5], ["Dy", "1g", 0.5, 0, 0.5], ["Y", "1e", 0.5, 0.5, 0], ["N", "2m", 0.252, 0, 0.7473], ["N", "2n", 0.2547, 0.5, 0.2551]], "relaxed_in": "r²SCAN", "starting_structure": "a calculated one from the Alexandria database"}, "values": {"band_gap_eV": 0.83, "gap_type": "direct", "valence_top_at": "Γ", "conduction_bottom_at": "Γ", "least_direct_gap_eV": 0.83}, "ground_state": {"method": "r²SCAN", "program": "our DFT code", "energy_above_hull_meV_per_atom": 10, "band_gap_eV": 0.34, "magnetic_order_without_4f_moments": "none"}, "notes_on_the_results": {"notes": ["The conduction bands are as low at the zone-boundary point k = (0.5, 0.5, −0.5), to within 0.01 eV."]}, "run_times": {"this_property": ["Our DFT code, HSE06 single point with band energies (8 atoms, 128 k-points, bands at 1 k-point): 56 s on 16 vCPUs (Intel Xeon)."]}}